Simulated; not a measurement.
{"formula": "Ca2AgAu4Sn3", "space_group": "P-4m2", "property": "Mössbauer parameters", "of": {"nucleus": "197Au"}, "method": {"name": "r²SCAN", "program": "dft", "known_error": "Those of linear gold(I) were 11 to 38% too small, and those of square-planar gold(III) up to 1.9 mm/s off, most of all where the measured one is near zero."}, "notes": ["Spin–orbit coupling is left out, which can move the gradients at and beside Au and Sn. In our tests it moved some heavy elements' by next to nothing, and Bi's in Bi₂Se₃ by over half.", "The line was fitted to shifts from −1.47 to +2.45 mm/s, so one outside that range may be further off."], "values": {"sites": {"Au1": {"isomer_shift_mm_per_s": null, "quadrupole_splitting_mm_per_s": -0.58, "Vzz_1e21_V_per_m2": -5.43, "asymmetry": 0, "Vzz_axis": "along c"}, "Au2": {"isomer_shift_mm_per_s": null, "quadrupole_splitting_mm_per_s": -0.42, "Vzz_1e21_V_per_m2": -3.98, "asymmetry": 0, "Vzz_axis": "along c"}, "Au3": {"isomer_shift_mm_per_s": null, "quadrupole_splitting_mm_per_s": 1.55, "Vzz_1e21_V_per_m2": 14.6, "asymmetry": 0.02, "Vzz_axis": "at right angles to c"}}}, "structure": {"cell": {"a": 4.573, "c": 11.291}, "sites": [["Ca", "2g", 0, 0.5, 0.2538], ["Ag", "1a", 0, 0, 0], ["Au", "1c", 0.5, 0.5, 0.5], ["Au", "1d", 0, 0, 0.5], ["Au", "2g", 0, 0.5, 0.8645], ["Sn", "1b", 0.5, 0.5, 0], ["Sn", "2g", 0, 0.5, 0.6332]], "relaxed_in": "r²SCAN", "starting_structure": "a calculated one from the Alexandria database"}, "ground_state": {"method": "r²SCAN", "program": "dft", "energy_above_hull_meV_per_atom": 53, "magnetic_order": "none"}, "notes_on_the_results": {"notes": ["The parameters are for atoms at rest. Velocities are for the γ ray of 77.3 keV. The splitting has the sign of eQVzz, for the ground level's tabulated quadrupole moment Q of +547 mb (Stone, IAEA, INDC(NDS)-0833, 2021). A site's number counts its element's sites in the structure's order.", "At Au1 the isomer shift comes out as +2.35 mm/s.", "At Au2 the isomer shift comes out as +2.31 mm/s.", "At Au3 the isomer shift comes out as +3.73 mm/s.", "By Löwdin's projections in the DFT code, Au1's d orbitals hold 9.67 electrons, and dxy + dx²−y² − (dxz + dyz)/2 − dz² is +0.02, with z along the axis of Vzz; Au2's d orbitals hold 9.67 electrons, and dxy + dx²−y² − (dxz + dyz)/2 − dz² is +0.02, with z along the axis of Vzz; Au3's d orbitals hold 9.68 electrons, and dxy + dx²−y² − (dxz + dyz)/2 − dz² is −0.05, with z along the axis of Vzz. These counts move charge from anions to cations, so they compare only between sites with like neighbours, and to about 0.03 electron. A positive imbalance makes Vzz more positive, but uneven p orbitals, which aren't counted, often outweigh it.", "The isomer shift is against a source in Pt, from the density at the nucleus by a straight line that is fitted to the measured shifts of 12 sites. It misses those by nearly a fifth of their range, so the shift isn't given as a value."]}, "run_times": {"this_property": ["r²SCAN single point with electric field gradients (10 atoms, 1,620 k-points): 83 s on 4 vCPUs (Intel Xeon).", "r²SCAN single point with electric field gradients on a coarser k-mesh as a check (10 atoms, 784 k-points): 76 s on 4 vCPUs (Intel Xeon).", "r²SCAN single point (10 atoms, 384 k-points): 47 s on 4 vCPUs (AMD EPYC).", "Together these used 14 vCPU-minutes."]}}